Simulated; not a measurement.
{"formula": "LaCuO2", "space_group": "R-3m", "property": "relaxed structure and ground state", "method": {"name": "SCAN", "program": "VASP 6.6.1", "in_general": "The crystal is relaxed with density functional theory in VASP, a plane-wave PAW code, using SCAN, a meta-GGA functional, with spin. DFT starts from a learned potential's guess (PET-MAD or PET-OMat) where that lies near the starting structure, and from the starting structure too where the guess goes far. A few collinear magnetic orders are tried wherever a moment survives, and the relaxation keeps the starting symmetry unless such an order lowers it. All this is at 0 K, for perfectly ordered crystals, without zero-point energy, spin–orbit coupling, a Hubbard U or long-range dispersion forces. VASP gives the energies, forces and stresses, and our own optimiser moves the atoms and the cell, with the stress corrected for the finite cutoff."}, "structure": {"cell": {"a": 3.843, "c": 16.832}, "sites": [["La", "3a", 0, 0, 0], ["Cu", "3b", 0, 0, 0.5], ["O", "6c", 0, 0, 0.3937]], "relaxed_in": "SCAN", "starting_structure": "a measured one from the Crystallography Open Database", "before_relaxation": {"space_group": "R-3m", "cell": {"a": 3.83, "c": 17.1}, "sites": [["La", "3a", 0, 0, 0], ["Cu", "3b", 0, 0, 0.5], ["O", "6c", 0, 0, 0.392]]}}, "values": {"volume_Å3_per_atom": 17.94, "density_g_per_cm3": 5.43, "formation_energy_eV_per_atom": -2.526, "band_gap_eV": 2.77, "least_direct_gap_eV": 2.78, "magnetic_order": "none"}, "measured": ["Measured at an unlisted temperature: a = 3.830 Å and c = 17.100 Å (Haas and Kordes, Zeitschrift für Kristallographie 129, 259, 1969; COD 9008169). The relaxed volume is 0.9% smaller. In the measured cell, the relaxed fractional coordinates put every atom within 0.03 Å of its measured place."], "notes_on_the_results": {"notes": ["Relaxed LaCuO₂: space group R-3m, 4 atoms in the primitive cell, 17.94 Å³ per atom, 5.43 g/cm³", "Neighbours: La has 6 O at 2.44 Å. Cu has 2 O at 1.79 Å (180° apart). O has 1 Cu at 1.79 Å and 3 La at 2.44 Å. The shortest La–Cu distance is 3.58 Å, La–La 3.84 Å and Cu–Cu 3.84 Å.", "Formation energy: −2.526 eV per atom, from double hcp La (space group P6_3/mmc), fcc Cu (space group Fm-3m) and O₂ molecules.", "Magnetism: no moments survive from a start with parallel spins.", "Band gap (SCAN): 2.77 eV, indirect, from the zone-boundary point k = (0, 0, 1.5) to the zone-boundary point k = (0.5, 0, 0.5). The least direct gap is 2.78 eV, at the zone-boundary point k = (0.5, 0, 0.5). Here k is in the reciprocal axes of the conventional cell."]}, "run_times": {"this_calculation": ["VASP, SCAN single point, 2 runs (4 atoms): 92 s (108 k-points, spin-polarised, light settings) and 1.8 min (320 k-points) on 4 vCPUs (AMD EPYC).", "The learned potential PET-OMat, finite-difference Hessian to precondition DFT's relaxation (4 atoms): 5 s on 4 vCPUs (AMD EPYC).", "VASP, SCAN relaxation (4 atoms, 108 k-points, 3 steps): 3.4 min on 4 vCPUs (AMD EPYC).", "VASP, SCAN single point with band energies (4 atoms, 196 k-points, bands at 108 k-points): 4.4 min on 4 vCPUs (AMD EPYC).", "Together these used 45 vCPU-minutes."]}}